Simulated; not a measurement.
{"formula": "TaNb4Al", "space_group": "C2/m", "property": "plasma frequency and Fermi velocity", "method": {"name": "r²SCAN", "program": "The DFT code and BoltzTraP2 26.3.1", "known_error": "In our tests on 28 metals, its plasma frequencies missed the measured ones by 13% in the median and were mostly too high, most of all in the magnets Fe and FeSn, at 1.7 and 2.6 times the measured."}, "notes": ["BoltzTraP2 interpolated the bands from 1418 irreducible k-points. The sums over the Fermi surface are at 300 K, without spin–orbit coupling. The plasma frequency is Drude's, unscreened. All electrons are taken to have one mean free path λ, which isn't calculated. Correlations that make electrons heavier are left out."], "values": {"plasma_frequency_eV": 4.22, "rms_fermi_velocity_1e5_m_per_s": 4.14, "resistivity_times_mean_free_path_1e-16_ohm_m2": 12.4, "lowest_plasma_frequency_eV": 3.16, "highest_plasma_frequency_eV": 5.05, "resistivity_times_mean_free_path_along_best_axis_1e-16_ohm_m2": 8.91, "resistivity_times_mean_free_path_along_worst_axis_1e-16_ohm_m2": 20.5}, "structure": {"cell": {"a": 10.276, "b": 3.485, "c": 6.164, "beta": 104.71}, "sites": [["Ta", "2a", 0, 0, 0], ["Nb", "4i", 0.3325, 0, 0.6724], ["Nb", "4i", 0.3368, 0, 0.177], ["Al", "2c", 0, 0, 0.5]], "relaxed_in": "r²SCAN", "starting_structure": "a calculated one from the Alexandria database"}, "ground_state": {"method": "r²SCAN", "program": "dft", "energy_above_hull_meV_per_atom": 98, "magnetic_order": "none"}, "notes_on_the_results": {"notes": ["The plasma frequency is 5.05 eV along c, 4.22 along b and 3.16 normal to the bc plane, with a root mean square of 4.22. On their own k-mesh, these sums have 0.71 states per eV and atom at the Fermi level.", "The resistivity times λ is 8.91 × 10⁻¹⁶ Ω m² at 2° from c, 12.4 along b and 20.5 at 2° from the normal to the bc plane, with a harmonic mean of 12.4."]}, "run_times": {"this_property": ["r²SCAN single point with band energies, 5 runs (6 atoms, 480 k-points): from 9 s (bands at 320 k-points) to 29 s (bands at 1,418 k-points) on 16 vCPUs (Intel Xeon), summing to 76 s.", "BoltzTraP2, band interpolation and Boltzmann transport, 3 runs (6 atoms, 7 bands): from 5 s (218 irreducible k-points) to 13 s (1,418 irreducible k-points) on 4 vCPUs (AMD EPYC), summing to 24 s.", "Together these used 22 vCPU-minutes."]}}